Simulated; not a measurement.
{"formula": "Zn7In", "space_group": "Fm-3m", "property": "electric field gradients and quadrupole couplings", "method": {"name": "r²SCAN", "program": "dft", "known_error": "In our tests on 74 crystals, 83 quadrupole couplings of various elements lay typically 10% from the measured ones, and within 25% four times in five, though small ones can be far off."}, "notes": ["Vzz at other sites: In 0 by symmetry.", "Spin–orbit coupling is left out, which can move the gradients at and beside In. In our tests it moved some heavy elements' by next to nothing, and Bi's in Bi₂Se₃ by over half."], "caution": "Some of these results are doubtful; see the notes after them.", "structure": {"cell": {"a": 7.97}, "sites": [["Zn", "4a", 0, 0, 0], ["Zn", "24d", 0, 0.25, 0.25], ["In", "4b", 0.5, 0.5, 0.5]], "relaxed_in": "r²SCAN", "starting_structure": "a calculated one from the Alexandria database"}, "values": {"sites": null}, "ground_state": {"method": "r²SCAN", "program": "dft", "energy_above_hull_meV_per_atom": 102, "magnetic_order": "none"}, "notes_on_the_results": {"notes": ["The gradients are for atoms at rest. Vzz is the tensor's principal value of largest size, in 10²¹ V/m², and η its asymmetry. C_Q is the size of eQVzz/h, for ⁶⁷Zn, which has spin 5/2 and Q = +122 mb (Stone, IAEA, INDC(NDS)-0833, 2021). A site's number counts its element's sites in the structure's order. None is given as a value, since a gradient at Zn didn't settle.", "Zn1 has no gradient.", "The gradient at Zn2 didn't settle, since its Vzz of about −0.28 changes by 0.08 on a coarser mesh of k-points.", "At another element's site that isn't called unsure, a coarser mesh of k-points may change the gradient by up to a quarter, or by 0.04 × 10²¹ V/m² where it is small."]}, "run_times": {"this_property": ["r²SCAN single point with electric field gradients, 2 runs (8 atoms): 15 s (12×12×12 k-mesh) and 18 s (15×15×15 k-mesh) on 4 vCPUs (Intel Xeon)."]}}